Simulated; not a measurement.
{"formula": "AgPuF6", "space_group": "R-3", "property": "vacancy", "of": {"defect": "Ag vacancy", "charge": 0}, "method": {"name": "r²SCAN supercell, relaxed in a fixed cell", "program": "dft", "known_error": "In 25 pure metals the vacancy's energy was 0.3 eV from the measured one on average and up to 1.1 eV off, and five vacancies other than O's in compounds with a gap were 0.2 to 1.1 eV too low; no alloy or metallic compound was checked, and of magnetic compounds only two oxides, whose O vacancies were 0.3 and 0.9 eV too high."}, "notes": ["It is in a ferromagnetic supercell of 64 atoms that repeats every 11.2 Å.", "In the compound the chemical potential of Ag is at most its element's, and wherever it is lower, the vacancy costs less by as much.", "Only the neutral defect was calculated, though in a crystal with a gap a charged one may cost less.", "The values leave out spin–orbit coupling.", "The remaining notes are on the crystal's structure and ground state.", "A partly filled 5f shell has several states in r²SCAN, and a calculation can end in one that is up to 0.1 eV per atom above the lowest, with another gap and another ranking of the magnetic orders.", "r²SCAN puts the filled 5f levels of plutonium too high and the empty ones too low, so the real gap may be much wider than r²SCAN's, as it was by 1.5 to 2 eV in our tests of three dioxides.", "r²SCAN can choose the wrong magnetic order, or give one to a crystal that really has none."], "caution": "Some of these results are doubtful; see the notes after them.", "structure": {"cell": {"a": 5.597, "c": 16.298}, "sites": [["Ag", "3a", 0, 0, 0], ["Pu", "3b", 0, 0, 0.5], ["F", "18f", 0.0146, 0.3874, 0.2416]], "relaxed_in": "r²SCAN", "starting_structure": "a calculated one from the Alexandria database"}, "values": {"formation_energy_with_its_atom_put_in_its_element_eV": 1.81, "the_same_with_no_atom_moved_eV": 2.79, "element_as": "fcc Ag (space group Fm-3m)", "change_of_net_moment_muB": -1.0}, "ground_state": {"method": "r²SCAN", "program": "dft", "energy_above_hull_meV_per_atom": 57, "magnetic_order": "ferromagnetic", "kind_of_order_is_decided_in_this_method": false}, "notes_on_the_results": {"notes": ["Relaxing moves the nearest atoms: 6 F by 0.11 Å outwards.", "The crystal's gap in r²SCAN is 0.58 eV, and the vacancy leaves 1.0 holes in the valence band or near it. Electrons or holes crowd the band of so small a cell, and an estimate of that, 0.13 eV, has been taken off the energy. Even so, the vacancy's energy can lie 0.5 eV from a lone one's.", "Many real oxides, nitrides and halides trap a hole on one or two anions beside a cation's vacancy, and a functional without exact exchange tends to spread it. So such a vacancy's empty levels may lie much deeper in the gap, and nothing here shows that it is a shallow acceptor.", "A learned potential (PET-OMat) gave DFT its first guess, and found no other low minimum by pushing the atoms around this vacancy.", "The supercell may have ended in another state of the 5f electrons than the perfect crystal, which would shift this energy.", "The remaining notes are on the crystal's structure and ground state.", "Started from a learned potential's guess instead, DFT relaxes the crystal into another form, with space group Fm-3m and 21.47 Å³ per atom, which is 3 meV per atom lower.", "Another structure of this formula, one built by analogy with a form of AgUF₆, in space group P4_2/mcm, lies 9 meV per atom below the crystal.", "The ground state's moments on plutonium are the spins alone, without the orbital moments that spin–orbit coupling brings. The real moments on plutonium, and their order, may be quite different, or they may vanish.", "The magnetic order is undecided, since the lowest states are too close to rank with confidence.", "The gap depends on the order: in r²SCAN and on the same k-points, another state, with opposed spins and no net moment, has a gap that is 0.07 eV wider."]}, "run_times": {"this_property": ["The learned potential PET-OMat, relaxations of a supercell with a vacancy (63 atoms, 1 defect position): 44 s on 16 vCPUs (Intel Xeon).", "r²SCAN relaxation in a fixed cell, 2 runs (2×2×2 k-mesh, spin-polarised): 6.2 min (64 atoms, 4 steps) and 16 min (63 atoms, 7 steps) on 16 vCPUs (Intel Xeon).", "r²SCAN single point, 3 runs (63 atoms, spin-polarised): from 8.3 min (2×2×2 k-mesh) to 15 min (50 k-points) on 16 vCPUs (Intel Xeon), summing to 37 min.", "r²SCAN single point (8 atoms, 4×4×4 k-mesh, spin-polarised): 65 s on 4 vCPUs (Intel Xeon).", "Together these used 16 vCPU-hours.", "Its runs, timed or not, include those on the perfect crystal, but not any shared ones behind its element's energy."]}}